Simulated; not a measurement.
{"formula": "LaY3O6", "space_group": "Ia-3", "property": "Bader charges", "method": {"name": "r²SCAN, with Bader's analysis of the density", "program": "our DFT code", "known_error": "In our tests on over 100 crystals, our DFT code's and VASP's mean charges of an element differed by 0.01 e in the median, and by about 0.3 e at most, in perchlorates, where our DFT code's match a calculation with all the electrons."}, "notes": ["A Bader charge is not an oxidation state: in a salt it's usually smaller, and in an alloy it also counts how the atoms share the space.", "Our own script averages the atoms' charges, and gives any maximum of the density on a bond between two like atoms of a non-metal or metalloid to those atoms.", "The remaining notes are on the crystal's structure and ground state.", "The gap in r²SCAN is typically 20 to 30% too narrow, by our tests."], "structure": {"cell": {"a": 10.801}, "sites": [["La", "8a", 0, 0, 0], ["Y", "24d", 0.2787, 0, 0.25], ["O", "48e", 0.1046, 0.1466, 0.6312]], "relaxed_in": "r²SCAN", "starting_structure": "an ordered model of a disordered alloy, made by putting other elements into a structure from the Materials Project or the Crystallography Open Database and relaxing it with the learned potential PET-OMat"}, "values": {"mean_charges_e": {"La": 2.1, "Y": 2.21, "O": -1.45}, "mean_basin_volumes_Å3": {"La": 19.0, "Y": 13.2, "O": 16.5}}, "ground_state": {"method": "r²SCAN", "program": "our DFT code", "energy_above_hull_meV_per_atom": 26, "magnetic_order": "none"}, "run_times": {"this_property": ["Our DFT code, r²SCAN single point with Bader charges (40 atoms, 4×4×4 k-mesh): 13 s on 16 vCPUs (AMD EPYC)."]}}